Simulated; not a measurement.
{"fragment": "Cu(CH3N(CH3)CH2C(CH3)O)", "formula": "CuC5H11NO", "face": "Cu(111)", "about": "Part of a network of reactions for the thermal atomic layer deposition of Cu on itself. The slab was cut from the crystal at rev-vdW-DF2's lattice (a = 3.608 Å), and is 6.2 Å thick, with its lowest 50% of atoms held. In rev-vdW-DF2's tests of this slab with Cl, CO and an adatom, a finer k-mesh than the energies' moved an energy of adsorption by up to 0.02 eV (1.4%), a wider cell (where the site was the same) by 0.03 eV (2.2%), and more held layers by 0.04 eV (3.0%), where the percentages are of those energies' mean size.", "method": "Plane-wave PAW DFT. rev-vdW-DF2 made the structures and vibrations, from starts that learned potentials proposed, and r²SCAN+rVV10, optB88-vdW and RPBE are single points on those structures. optB88-vdW is close kin to rev-vdW-DF2, so their agreement shows little, and RPBE has no dispersion, so it binds large fragments too weakly. A star marks what is adsorbed. Each fragment is alone in its cell on a clean face, where a film that grows is crowded and rough. Energies are electronic, with no zero-point energy unless they say so. The slab is Cu64, with its lowest 32 atoms held, in a cell of 0.90 nm² by 25 Å, with a dipole correction. Its k-mesh is 2×2 shifted for structures and 4×4 shifted for energies, which are extrapolated from a Gaussian smearing of 0.2 eV. Each energy had a search for lower electronic states. rev-vdW-DF2's also tested for a magnet, and the other methods have spin only where it found one. Free molecules and solids were relaxed in rev-vdW-DF2 too, in cells and meshes of their own, and each method has one cutoff for them and the slab. Atoms count as bonded within 1.22 times the sum of their covalent radii plus 0.1 Å, and hollows of different stacking aren't told apart. Wavenumbers are with the slab held still, so by the reduced mass the stretch of a bond to one of its atoms is too low, by up to about half where that atom is much the lighter.", "search": "The learned potential PET-MAD relaxed 112 starts, which were made by docking it at random sites. It then tried 96 changes to the lowest. Another learned potential relaxed 144 more starts. DFT relaxed 5 of the proposed structures.", "known_errors": ["Against 9 binding energies of H, O and small molecules on Ru, Rh and Ir, derived from measurements, the mean absolute error was 0.33 eV (29% of the mean size) in rev-vdW-DF2, 0.49 (43%) in r²SCAN+rVV10, 0.33 (29%) in optB88-vdW and 0.29 (25%) in RPBE. In rev-vdW-DF2, all of them were too strong. RPBE's error is mostly that of NH₃ and two alkanes, which it binds too weakly or not at all. In rev-vdW-DF2, 7 differences between them of over 0.2 eV (0.61 on average) were 25% off, and 100% had the right sign. So rev-vdW-DF2 missed our pass mark (0.2 eV and 25%, with differences under 50% off and 85% right in sign). Trends between faces are barely tested. No measured case had a halogen, a precursor or a large ligand, or was on Mo or a compound.", "In all 26 whole reactions that were checked against tabulated enthalpies (of metal halides, carbonyls and RuO₄), all four methods put the way from the gaseous precursor to the film too far uphill, by a mean 1.6 to 1.9 eV a molecule (47% to 57% of the mean size). Their spread doesn't show this error, and how it's shared among the steps is unknown.", "A random 75 early fragments were searched again, about three times as hard and from another seed. In rev-vdW-DF2 that found a state over 0.1 eV lower (3% of a mean formation energy) in 6 of them, by at most 0.8 eV. The larger ones among them had had about 50 to 65 starts on PET-MAD, where later ones have 112."], "formation_energy_eV": {"reaction": "Cu(solid) + 5 CH4(g) + H2O(g) + NH3(g) → Cu(CH3N(CH3)CH2C(CH3)O)* + 7 H2(g)", "rev-vdW-DF2": 4.73, "r²SCAN+rVV10": 5.23, "optB88-vdW": 4.49, "RPBE": 6.64, "range": "2.15 eV, 41% of their mean size (0.74 eV without RPBE)", "signs": "agree"}, "in_rev-vdW-DF2": {"bonded": "Cu to 3 Cu", "bonds_to_the_slab_Å": {"Cu1–Cu(s)": [2.4, 2.42, 2.44]}, "own_bonds_Å": {"C2–C6": 1.49, "C6–O7": 1.23, "C6–C8": 1.52, "Cu1–N11": 2.11, "C8–N11": 1.47, "N11–C12": 1.48, "N11–C16": 1.48}, "bader_charge_e": 0.3, "bader_charges_e": {"Cu1": 0.28, "C2": -0.02, "C6": 0.93, "O7": -1.11, "C8": 0.27, "N11": -0.95, "C12": 0.3, "C16": 0.3}, "work_function_eV": {"clean": 5.02, "with_it": 3.07}, "d_band_centre_of_the_bonded_atoms_when_clean_eV": -2.44, "largest_move_of_a_slab_atom_Å": 0.04, "wavenumbers_cm-1": "25 39 45 67 81 96 105 116 137 148 182 219 231 262 296 330 379 440 450 456 595 801 830 858 959 1006 1011 1020 1084 1132 1146 1178 1238 1255 1322 1332 1378 1387 1390 1418 1419 1424 1432 1449 1454 1645 2823 2858 2876 2882 2894 2964 2987 3002 3020 3052 3054", "structure_Å": "Cu1 0.00 0.00 1.90; C2 2.08 3.20 3.70; H3 2.85 3.13 4.48; H4 2.60 3.37 2.73; H5 1.42 4.06 3.87; C6 1.29 1.95 3.55; O7 0.13 1.95 3.15; C8 2.01 0.63 3.77; H9 2.52 0.62 4.76; H10 2.80 0.58 2.99; N11 1.12 -0.53 3.61; C12 1.91 -1.76 3.45; H13 2.50 -1.97 4.37; H14 1.23 -2.61 3.27; H15 2.58 -1.67 2.59; C16 0.20 -0.66 4.76; H17 0.77 -0.84 5.69; H18 -0.47 -1.51 4.58; H19 -0.40 0.25 4.87; Cu(s) -1.29 0.71 0.00; Cu(s) 0.00 -1.52 0.02; Cu(s) 1.30 0.71 -0.03"}, "run_times": ["a search for a fragment's poses with the learned potential PET-MAD (83 atoms): 886 s on 16 vCPUs (Intel Xeon).", "relaxations with a learned potential, and not DFT (83 atoms): 23 s on one shared H100.", "rev-vdW-DF2 relaxation of a slab, 6 runs (64 to 83 atoms): 33 to 553 s each on 16 vCPUs (AMD EPYC, Intel Xeon).", "rev-vdW-DF2 single point on a slab, with a search for lower electronic states, 3 runs (64 to 83 atoms): 22 to 651 s each on 16 vCPUs (AMD EPYC, Intel Xeon).", "r²SCAN+rVV10 single point on a slab, with a search for lower electronic states, 2 runs (64 to 83 atoms): 210 to 291 s each on 16 vCPUs (AMD EPYC).", "optB88-vdW single point on a slab, with a search for lower electronic states, 2 runs (64 to 83 atoms): 73 to 76 s each on 16 vCPUs (AMD EPYC, Intel Xeon).", "RPBE single point on a slab, with a search for lower electronic states, 2 runs (64 to 83 atoms): 50 to 60 s each on 16 vCPUs (AMD EPYC).", "rev-vdW-DF2 force constants of an adsorbate by finite differences in the DFT code, 4 runs (83 atoms): 384 to 834 s each on 16 vCPUs (AMD EPYC, Intel Xeon)."]}